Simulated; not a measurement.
{"formula": "RbSbOSe", "space_group": "Cc", "property": "band gap", "method": {"name": "HSE06, without phonons or spin–orbit coupling, but for the values that name the coupling", "program": "dft", "known_error": "In our tests on 150 semiconductors to which it gave 1 to 4 eV, HSE06 missed the measured gap by 0.3 eV on average, and was up to about 1 eV too narrow in ionic ones."}, "notes": ["HSE06's band edges were sought on its k-mesh, at points where the ground state's bands lie at or near their edges, and where its own levels pointed to a narrower gap. So a place that symmetry doesn't fix is usually taken from those bands, and is only rough.", "The change that spin–orbit coupling makes to the gap is from HSE06 made self-consistent with it.", "In our tests on 16 gaps under 4 eV, HSE06 with the coupling was 0.2 eV narrower than measured on average, and it can be 1 eV narrower in an ionic crystal.", "Coordinates of k are in the reciprocal axes of the conventional cell."], "values": {"band_gap_eV": 2.72, "gap_type": "indirect", "valence_top_at": "near k = (0.52, 0, −0.39)", "conduction_bottom_at": "zone-boundary point k = (0, 1, 0)", "least_direct_gap_eV": 2.82, "least_direct_gap_at": "zone-boundary point k = (0, 1, 0)", "band_gap_with_spin_orbit_eV": 2.6, "least_direct_gap_with_spin_orbit_eV": 2.76}, "structure": {"cell": {"a": 7.435, "b": 11.333, "c": 5.871, "beta": 113.4}, "sites": [["Rb", "4a", 0, 0.1314, 0], ["Sb", "4a", 0.0398, 0.4361, 0.7442], ["O", "4a", 0.2148, 0.4969, 0.0907], ["Se", "4a", 0.3119, 0.1159, 0.6549]], "relaxed_in": "r²SCAN+rVV10", "starting_structure": "a calculated one from the Open Quantum Materials Database"}, "ground_state": {"method": "r²SCAN+rVV10", "program": "dft", "energy_above_hull_meV_per_atom": 39, "band_gap_eV": 2.13, "band_gap_with_spin_orbit_eV": 2.03, "magnetic_order": "none"}, "run_times": {"this_property": ["HSE06 single point with band energies, 2 runs (8 atoms): 9 s (3×3×3 k-mesh, bands at 3 k-points) and 18 s (45 k-points, bands at 8 k-points) on 16 vCPUs (Intel Xeon).", "HSE06+SOC single point with band energies (8 atoms, 3×3×3 k-mesh, bands at 3 k-points): 2.9 min on 16 vCPUs (Intel Xeon).", "Together these used 54 vCPU-minutes."]}}